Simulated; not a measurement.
{"formula": "TlCuF3", "space_group": "I4/mcm", "property": "effective masses", "method": {"name": "r²SCAN without spin–orbit coupling or phonons, as the bare bands' conductivity masses, averaged over each edge's carriers at 300 K", "program": "The DFT code and BoltzTraP2 26.3.1"}, "notes": ["A carrier's mass is the harmonic mean over directions.", "The distance to the next band is the least at one k-point, among the states within 0.1 eV of the edge.", "The moments are held in their order, which a real crystal may have lost at 300 K. Another order, even of nearly the same energy, can halve or double a heavy mass.", "The remaining notes are on the crystal's structure and ground state.", "r²SCAN can choose the wrong magnetic order, or give one to a crystal that really has none."], "caution": "Some of these results are doubtful; see the notes after them.", "structure": {"cell": {"a": 6.064, "c": 7.828}, "sites": [["Tl", "4a", 0, 0, 0.25], ["Cu", "4d", 0, 0.5, 0], ["F", "4b", 0, 0.5, 0.25], ["F", "8h", 0.2191, 0.7191, 0]], "relaxed_in": "r²SCAN", "starting_structure": "a calculated one from the Alexandria database"}, "values": {"electron_mass_mₑ": 4.0, "electron_masses_by_direction_mₑ": {"in the ab plane": 11, "along c": 1.7}, "electron_density_of_states_mass_mₑ": 7.4, "effective_density_of_conduction_states_at_300_K_per_cm3": 5.1e+20, "distance_to_the_next_conduction_band_of_its_spin_eV": 0.0, "hole_mass_mₑ": 6.8, "hole_masses_by_direction_mₑ": {"in the ab plane": 6.7, "along c": 7.0}, "hole_density_of_states_mass_mₑ": 12, "effective_density_of_valence_states_at_300_K_per_cm3": 1.1e+21, "distance_to_the_next_valence_band_of_its_spin_eV": 0.0}, "ground_state": {"method": "r²SCAN", "program": "dft", "energy_above_hull_meV_per_atom": 0, "magnetic_order": "antiferromagnetic"}, "notes_on_the_results": {"notes": ["The gap of these bands, 1.61 eV, is well under HSE06's, 3.66, but HSE06 can overstate the gaps of such compounds, so either may be the nearer.", "The magnetic cell is twice as large as the crystal's primitive cell. That folds the bands, so the next band can be the same one, brought from another wavevector.", "The remaining notes are on the crystal's structure and ground state.", "Without a U, the gap in r²SCAN of a compound with moments on an open d shell can be several times too narrow."], "on_the_method": {"known_error": "We have no test on magnets or on bands as narrow as its electrons' and holes', whose masses depend strongly on the functional, and whose real carriers often hop as small polarons."}}, "run_times": {"this_property": ["r²SCAN single point with band energies, 7 runs (20 atoms, 150 k-points, spin-polarised): from 7 s (bands at 2 k-points) to 98 s (bands at 320 k-points) on 16 vCPUs, summing to 4.1 min.", "BoltzTraP2, band interpolation and Boltzmann transport (20 atoms, 20 bands, 462 irreducible k-points): 12 s on 4 vCPUs (AMD EPYC).", "Together these used 66 vCPU-minutes."]}}